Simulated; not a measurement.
{"formula": "C13H12N4O", "space_group": "P-1", "property": "effective masses", "method": {"name": "r²SCAN+rVV10 without spin–orbit coupling or phonons, as the bare bands' conductivity masses, averaged over each edge's carriers at 300 K", "program": "The DFT code and BoltzTraP2 26.3.1"}, "notes": ["A carrier's mass is the harmonic mean over directions.", "The distance to the next band is the least at one k-point, among the states within 0.1 eV of the edge.", "A density-of-states mass gives the effective density of states at 300 K, and can lie under the conductivity mass where a band isn't parabolic.", "Coordinates of k are in the reciprocal axes of the conventional cell.", "The remaining notes are on the crystal's structure and ground state.", "In a crystal of molecules, the gap in r²SCAN+rVV10 was typically 35 to 45% narrower than by G₀W₀ in our tests."], "values": {"electron_mass_mₑ": 3.5, "electron_masses_by_direction_mₑ": {"at 8° from the normal to the ac plane": 1.8, "at 2° from [101]": 3.6, "at 25° from [10−1]": 42}, "electron_density_of_states_mass_mₑ": 4.6, "effective_density_of_conduction_states_at_300_K_per_cm3": 2.5e+20, "conduction_bottom_at": "zone-boundary point k = (0.5, 0.5, 0)", "distance_to_the_next_conduction_band_eV": 0.05, "hole_mass_mₑ": 12, "hole_masses_by_direction_mₑ": {"at 4° from a": 5.6, "at 14° from b": 24, "at 12° from the normal to the ab plane": 33}, "hole_density_of_states_mass_mₑ": 7.0, "effective_density_of_valence_states_at_300_K_per_cm3": 4.7e+20, "valence_top_at": "zone-boundary point k = (0.5, 0.5, 0.5)", "distance_to_the_next_valence_band_eV": 0.09}, "structure": {"cell": {"a": 7.047, "b": 7.467, "c": 11.097, "alpha": 74.8, "beta": 84.12, "gamma": 85.38}, "sites": [["C", "2i", 0.03, 0.2427, 0.1665], ["C", "2i", 0.1356, 0.6714, 0.2398], ["C", "2i", 0.1449, 0.5072, 0.1853], ["C", "2i", 0.1547, 0.8037, 0.4169], ["C", "2i", 0.1451, 0.2541, 0.0553], ["C", "2i", 0.2607, 0.451, 0.5428], ["C", "2i", 0.2598, 0.5193, 0.0737], ["C", "2i", 0.3221, 0.2713, 0.621], ["C", "2i", 0.3245, 0.1059, 0.5834], ["C", "2i", 0.3803, 0.2649, 0.7391], ["C", "2i", 0.3863, 0.9392, 0.6619], ["C", "2i", 0.444, 0.0978, 0.8166], ["C", "2i", 0.4476, 0.9345, 0.7782], ["H", "2i", 0.0581, 0.7779, 0.5024], ["H", "2i", 0.0644, 0.8705, 0.7984], ["H", "2i", 0.1028, 0.9239, 0.3474], ["H", "2i", 0.1407, 0.1506, 0.0031], ["H", "2i", 0.2445, 0.5644, 0.5885], ["H", "2i", 0.2972, 0.8268, 0.4383], ["H", "2i", 0.2788, 0.1115, 0.4921], ["H", "2i", 0.3522, 0.6342, 0.0373], ["H", "2i", 0.3744, 0.3913, 0.7706], ["H", "2i", 0.3886, 0.8111, 0.633], ["H", "2i", 0.492, 0.096, 0.9066], ["H", "2i", 0.4968, 0.8034, 0.8383], ["O", "2i", 0.1032, 0.8262, 0.1709], ["N", "2i", 0.0297, 0.3676, 0.233], ["N", "2i", 0.1657, 0.645, 0.3633], ["N", "2i", 0.2243, 0.4716, 0.4286], ["N", "2i", 0.2623, 0.392, 0.0089]], "relaxed_in": "r²SCAN+rVV10", "starting_structure": "a measured one from the Crystallography Open Database"}, "ground_state": {"method": "r²SCAN+rVV10", "program": "dft", "energy_above_hull_meV_per_atom": 264, "magnetic_order": "none"}, "notes_on_the_results": {"notes": ["The remaining notes are on the crystal's structure and ground state.", "Its volume ends 7% smaller than in the measured structure from which it began. The calculation leaves out thermal and zero-point expansion."], "on_the_method": {"known_error": "We have no test on crystals of molecules or on bands as narrow as its electrons' and holes', whose masses depend strongly on the functional, and whose real carriers often hop as small polarons."}}, "run_times": {"this_property": ["r²SCAN+rVV10 single point with band energies, 4 runs (60 atoms, 18 k-points): from 22 s (bands at 61 k-points) to 3.1 min (bands at 320 k-points) on 16 vCPUs (Intel Xeon), summing to 7.1 min.", "BoltzTraP2, band interpolation and Boltzmann transport (60 atoms, 8 bands, 316 irreducible k-points): 4 s on 4 vCPUs (AMD EPYC).", "Together these used 1.9 vCPU-hours."]}}